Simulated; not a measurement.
{"formula": "HgPu2Br6", "space_group": "C2/m", "property": "relaxed structure and formation energy", "method": {"name": "r²SCAN+rVV10", "program": "dft", "known_error": "On compounds of Pa to Cm in our tests, with or without rVV10, it missed over 50 measured formation enthalpies by 0.07 to 0.08 eV per atom and 147 volumes by 2.2% on average."}, "notes": ["The values with spin–orbit coupling rest on a further run, with no atom moved and the spins started along c. All the others leave it out. With Pa to Cm we haven't tested the coupling's effect on the formation energy against measurement, and it can differ much between functionals and between programs.", "The hull is built from a list of measured and predicted phases of these elements, in the same method. Most of those were relaxed by a learned potential and then loosely by DFT, which in a few left the potential's cell as it was.", "In our tests the cohesive energies of Th to Cm missed by up to 1 eV per atom.", "The density takes Pu's mass number as 244.", "A label such as Br1 counts that element's sites, in the structure's order.", "Our list of phases has no other structure of this formula, so none was compared.", "A partly filled 5f shell has several states in r²SCAN, and a calculation can end in one that is up to 0.1 eV per atom above the lowest, with another gap and another ranking of the magnetic orders. An order of the 5f electrons can distort a crystal far more here than it really does: in our tests it strained a cubic one by 3.5%.", "The moments on plutonium are the spins alone, without the orbital moment, which opposes the spin and is usually as large or larger. The real moments on plutonium, and their order, may be quite different, or they may vanish. With five 5f electrons plutonium's real moment is about 1 μB at most, and with six it is zero, so a larger spin here doesn't mean a larger real moment.", "Plutonium has no stable isotope, so this crystal is radioactive.", "Its gap is called direct or indirect in the zone of the magnetic cell, which is twice as large as the crystal's primitive cell and folds its bands. r²SCAN puts the filled 5f levels of plutonium too high and the empty ones too low, so the real gap may be much wider than r²SCAN's, as it was by 1.5 to 2 eV in our tests of three dioxides.", "r²SCAN+rVV10 can choose the wrong magnetic order, or give one to a crystal that really has none."], "structure": {"cell": {"a": 7.301, "b": 13.647, "c": 7.06, "beta": 96.31}, "sites": [["Hg", "2a", 0, 0, 0], ["Pu", "4h", 0, 0.3394, 0.5], ["Br", "4i", 0.3816, 0, 0.7225], ["Br", "8j", 0.1668, 0.2047, 0.2566]], "relaxed_in": "r²SCAN+rVV10", "before_relaxation": {"source": "a calculated one from the Alexandria database", "space_group": "P-31m", "cell": {"a": 7.431, "c": 8.81}, "sites": [["Hg", "1a", 0, 0, 0], ["Pu", "2d", "1/3", "2/3", 0.5], ["Br", "6k", 0.3687, 0, 0.3139]]}}, "values": {"formation_energy_eV_per_atom": -1.598, "energy_above_hull_meV_per_atom": 123, "cohesive_energy_eV_per_atom": 3.49, "band_gap_eV": 0.85, "gap_is_direct": true, "least_direct_gap_eV": 0.85, "density_g_per_cm3": 5.55, "volume_Å3_per_atom": 38.84, "magnetic_order": "antiferromagnetic", "kind_of_order_is_decided_in_this_method": true, "net_moment_μB_per_formula_unit": 0.0, "formation_energy_with_spin_orbit_eV_per_atom": -1.563, "band_gap_with_spin_orbit_eV": 0.81, "dimensions_of_bonding": 3, "is_polar": false, "nearest_neighbours_Å": {"Pu–Br": 2.88, "Hg–Br": 3.48}, "neighbours": {"Hg": "6 Br (4 at 3.48 and 2 at 3.58 Å) [HgBr₆ octahedron, angles 73 to 107°]", "Pu": "6 Br at 2.88 Å [PuBr₆ octahedron, angles 81 to 102°]", "Br1": "2 Pu at 2.88 Å (99° apart) and 1 Hg at 3.58 Å", "Br2": "2 Pu at 2.88 Å (99° apart) and 1 Hg at 3.48 Å"}, "lowest_mixture_of_other_formulas": [{"formula": "PuBr3", "space_group": "C2/m", "share_of_atoms": 0.889, "formation_energy_eV_per_atom": -1.936, "structure_is_from": "the Materials Project"}, {"formula": "Hg", "share_of_atoms": 0.111}], "energy_above_that_mixture_meV_per_atom": 123}, "notes_on_the_results": {"notes": ["DFT reaches this structure both by itself and after a learned potential has taken the relaxation's first steps. No distortion of lower symmetry was looked for, except any that an order of spins or orbitals brings, so the crystal may be unstable against one.", "The crystal's relaxation began in space group P-31m with 9 atoms in the primitive cell, and didn't keep that symmetry.", "Through its 6 Br, Hg shares corners with 12 Pu. Through its 6 Br, Pu shares edges with 3 Pu, and corners with 6 Hg.", "The formation energy is relative to solid Hg, distorted δ-Pu (not its usual form, antiferromagnetic in r²SCAN+rVV10, unlike the real metal) and solid Br₂.", "Spin–orbit coupling changes the gap by at most a third, and on average narrows the direct gaps by under a third of the least one, so the bands are taken not to be inverted by it."]}, "run_times": {"relaxation_and_ground_state": ["The learned potential PET-OMat, first guess at the structure, which DFT may not use (9 atoms): 10 s on 4 vCPUs (AMD EPYC).", "r²SCAN+rVV10 single point, 11 runs (9 atoms, spin-polarised): from 52 s (96 k-points, light settings) to 3.3 min (81 k-points, light settings) on 4 vCPUs (Intel Xeon), summing to 16 min.", "r²SCAN+rVV10 single point, 30 runs (spin-polarised): from 12 s (18 atoms, 48 k-points, light settings) to 3.8 min (18 atoms, 96 k-points) on 16 vCPUs, summing to 34 min.", "r²SCAN+rVV10 relaxation, 34 runs (spin-polarised): from 43 s (9 atoms, 3×3×3 k-mesh, 4 steps) to 21 min (18 atoms, 12 k-points, 26 steps) on 16 vCPUs, summing to 3.2 h.", "r²SCAN+rVV10 single point with band energies, 3 runs (18 atoms, spin-polarised): from 82 s (18 k-points, bands at 11 k-points) to 3.7 min (96 k-points, bands at 82 k-points) on 16 vCPUs (Intel Xeon), summing to 7.0 min.", "r²SCAN+rVV10+SOC single point with band energies, 2 runs (18 atoms, 18 k-points): 14 min (bands at 11 k-points) and 71 min (with a search for the band edges over many further k-points) on 16 vCPUs (Intel Xeon).", "Together these used 86 vCPU-hours."]}}